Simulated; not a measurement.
{"material": "amorphous SrTiO₃", "defect": "Al in place of Ti", "method": "These results are calculated by density functional theory, in the hybrid HSE06 unless a key names another functional. The film is modelled by 6 periodic cells, with no surface, which were chosen from 8 for a low energy and a wide gap. First the learned potential PET-MAD-S 1.6 quenched them from the melt at about 60 K/ps, with springs to keep hot anions from pairing. r²SCAN then aged each by keeping whichever of over 100 local disturbances lowered it, and r²SCAN+rVV10 relaxed it to zero stress. Plain r²SCAN then relaxed its atoms once more. Each site is a random Ti atom of a cell. The film only relaxes about the defect, and isn't melted or annealed with it, so an impurity that was there during growth may be bonded otherwise. Our plane-wave PAW DFT code relaxed each charge at fixed volume and spin, first in r²SCAN (500 eV) from distorted starts and from the neighbouring charges' structures, and then in HSE06 (450 eV) from the best of those, at Γ. Spin–orbit coupling and zero-point motion are left out. Charged cells have Kumagai and Oba's correction, and vertical levels that of Gake et al., both in our own code, with the film's dielectric constants from perturbation theory in r²SCAN, at Γ in one to three of its cells.", "known_error": "In our tests, mostly on vacancies, H and main-group guests in oxides and nitrides, a site's thermodynamic level in HSE06 moved by 0.05 eV in VASP at the same structures (root mean square), by 0.2 in a cell four times as large, and by 0.2 with 60% more starts, which moved a mean of six sites by 0.1. Most hardly moved, and a few by 1 eV or more. Those starts moved HSE06's vertical levels by 0.4 eV, and formation energies in both HSE06 and r²SCAN by 0.2, apart from two sites in Si₃N₄. Where we compared them, HSE06's gaps of such cells lay from about 1.5 eV under measured ones (SiO₂ and AlN) to about 1 over (Nb₂O₅), so whether a level near an edge is in a real film's gap isn't settled.", "check_against_measurements": "In HSE06, eleven vertical levels in amorphous oxides were 0.9 eV from measured absorption, photoemission and detrapping energies (root mean square), which misses our bar of 0.6, though an absorption also has the attraction that these leave out. The error in a change was 1.2 eV, against 2.1 for predicting none. HSE06's thermodynamic levels in two silicate glasses failed against redox potentials in melts: under 80% of pairs were in order, and changes were worse than predicting none. A melt compensates each charge and these cells don't, and the errors follow the defect's charge, by about 1 eV for each unit.", "definitions": "A level is the Fermi level at which two relaxed charges are equal in energy, whatever barrier lies between them. A vertical level keeps the atoms of its first charge, and has no attraction between electron and hole. Each method's edges are its own highest filled and lowest empty levels of the same cell with nothing added. They can be tail states, and they and the film's own traps can lie on the miscoordinated atoms that a fast quench leaves. U is the level at which a charge gains an electron less that at which it loses one. It is given only at sites where every carrier is on or beside the defect, and the spin on the Al changes in both steps with no bond between anions made or broken, so its mean needn't be the difference of the mean levels. A carrier counts as spread if under about half of it lies in a sphere of 15 atoms' volume. So small a cell can't hold a shallow, hydrogen-like state. A state with no unpaired electron is spin-restricted. Each method has its own state of each charge, which is the lowest that it found, except that one with a spread carrier has to be 0.7 eV lower to count, and one with a carrier trapped elsewhere 0.5 eV. Charges that weren't tried can be lower, as the film itself can trap further carriers. A bond is any contact within 0.45 Å of the covalent radii's sum that no third atom bridges at over 80°. Formation energies have the Fermi level at the method's own valence edge, and exchange atoms with fcc Al and ω-Ti. They leave out what the glass itself gained, where undoing the defect shows a gain. If the Al held all the change, its formal valence would be the charge plus 4. An atom's spin or share is that in its Voronoi cell.", "charges_tried": ["0", "−1"], "site": "6 of 6", "place_angstrom": [0.2, 7.6, 8.84], "bonds_of_the_Ti_that_was_there_in_r2scan": "O at 1.77, O at 1.79, O at 1.96, O at 1.96, O at 2.12 Å", "the_host_cells_atoms_by_number_of_bonds_in_r2scan": {"O": {"3": 15, "4": 42, "5": 6}, "Sr": {"6": 11, "7": 8, "8": 1, "9": 1}, "Ti": {"4": 4, "5": 14, "6": 3}}, "structure_before_relaxing_made_from_the_r2scan_host": {"lattice_angstrom": [[11.464, -0.147, -0.447], [-0.154, 11.948, -0.421], [-0.447, -0.413, 11.428]], "positions_angstrom": {"O1": [4.31, 3.38, 9.36], "O2": [9.69, 2.87, 1.45], "O3": [8.08, 9.52, 4.26], "O4": [0.43, 6.87, 7.25], "O5": [6.58, 5.36, 3.87], "O6": [7.07, 0.87, 1.46], "O7": [7.52, 3.92, 6.36], "O8": [5.19, -0.93, 2.92], "O9": [7.19, 2.65, 3.82], "O10": [8.88, 6.12, 5.21], "O11": [7.05, 2.69, 9.05], "O12": [3.0, 1.27, 5.42], "O13": [4.78, 1.73, 2.46], "O14": [0.93, 8.01, 1.34], "O15": [8.18, -0.38, 10.66], "O16": [4.66, 0.26, 7.65], "O17": [10.14, 4.43, 7.77], "O18": [1.79, -0.39, 3.72], "O19": [7.83, 6.13, 10.12], "O20": [3.42, 10.36, 5.35], "O21": [0.75, 3.83, 2.87], "O22": [0.67, 9.39, 8.2], "O23": [5.13, 7.46, 9.71], "O24": [3.5, 4.39, 2.93], "O25": [7.54, 9.97, 1.96], "O26": [10.21, 2.98, 10.03], "O27": [7.76, 8.87, 10.9], "O28": [2.24, 0.09, 9.33], "O29": [3.18, 11.22, 0.6], "O30": [6.79, 10.86, 7.37], "O31": [3.06, 5.73, 0.04], "O32": [0.88, 8.82, 4.51], "O33": [1.3, 3.81, 8.76], "O34": [4.83, 3.07, 6.74], "O35": [3.97, 6.83, 6.81], "O36": [10.84, 1.75, 5.72], "O37": [5.46, 8.34, 3.36], "O38": [3.59, 8.27, 0.69], "O39": [1.95, 7.58, 9.74], "O40": [10.67, 0.25, 8.13], "O41": [9.93, 7.79, 8.66], "O42": [2.42, 6.94, 3.24], "O43": [9.62, 3.89, 3.94], "O44": [1.74, 13.85, 0.25], "O45": [2.19, 4.71, 5.31], "O46": [6.28, 3.77, 1.0], "O47": [10.16, 11.2, 3.99], "O48": [0.96, -0.41, 6.83], "O49": [0.28, 11.16, 10.4], "O50": [0.02, 6.1, 3.89], "O51": [5.96, 10.94, -0.27], "O52": [9.46, 11.41, 1.33], "O53": [9.42, 10.22, 6.47], "O54": [11.48, 5.94, 9.88], "O55": [5.78, 5.48, 8.02], "O56": [9.65, 5.66, 1.39], "O57": [6.95, 8.0, 7.32], "O58": [5.99, 10.86, 4.99], "O59": [8.29, 12.49, 5.51], "O60": [6.77, 7.04, 0.91], "O61": [4.46, 1.14, -0.2], "O62": [4.41, 9.28, 7.78], "O63": [10.13, 8.52, 2.48], "Sr64": [3.89, 3.49, 0.31], "Sr65": [10.22, 7.59, -0.14], "Sr66": [6.01, 0.56, 9.74], "Sr67": [2.36, 1.96, 3.14], "Sr68": [8.29, 5.99, 7.67], "Sr69": [3.59, 9.28, 10.15], "Sr70": [4.72, 6.38, 1.99], "Sr71": [8.01, 7.13, 2.96], "Sr72": [2.77, 2.01, 7.79], "Sr73": [3.09, 5.48, 8.91], "Sr74": [3.0, 9.61, 2.59], "Sr75": [2.31, 8.43, 6.42], "Sr76": [10.79, 1.31, -0.15], "Sr77": [4.66, 5.04, 5.36], "Sr78": [9.36, 1.48, 3.55], "Sr79": [5.55, 1.36, 5.23], "Sr80": [10.24, 8.23, 5.43], "Sr81": [8.5, 9.7, 8.68], "Sr82": [-0.11, 4.65, 6.13], "Sr83": [9.02, 2.29, 7.72], "Sr84": [8.36, 4.29, -0.25], "Ti85": [6.25, 9.88, 3.34], "Ti86": [-0.22, 4.34, 9.6], "Ti87": [1.97, 5.11, 3.6], "Ti88": [6.66, 7.31, 10.78], "Ti89": [2.22, 7.31, 0.08], "Ti90": [5.35, 7.49, 7.83], "Ti91": [0.61, 7.66, 3.21], "Ti92": [10.5, 12.01, 5.73], "Ti93": [10.42, 4.31, 2.32], "Ti94": [2.57, 0.51, -0.16], "Ti95": [5.1, 0.06, 1.31], "Ti96": [4.94, 10.64, 6.63], "Ti97": [9.34, 10.14, 2.73], "Ti98": [2.25, -0.34, 5.41], "Ti99": [7.82, 10.8, 5.8], "Ti100": [5.7, 3.65, 8.21], "Ti101": [0.48, 11.2, 8.55], "Ti102": [7.86, 11.07, 0.25], "Ti103": [7.96, 4.55, 4.74], "Ti104": [6.44, 2.46, 2.19], "Al105": [0.2, 7.6, 8.84]}}, "gap_in_hse06_ev": 4.64, "gap_in_r2scan_ev": 3.29, "levels": [{"charges": "0/−1", "above_valence_edge_in_hse06_ev": 0.64, "below_conduction_edge_in_hse06_ev": 4.0, "above_valence_edge_in_r2scan_ev": 0.08, "notes_on_hse06": ["Here the spin changes on the atoms beside the Al, and hardly on the Al itself."]}], "vertical_levels": [{"from_charge": "0", "to_charge": "−1", "above_valence_edge_in_hse06_ev": 2.59, "below_conduction_edge_in_hse06_ev": 2.05}], "states_in_hse06": [{"charge": "0", "unpaired_electrons": 1, "carriers": "on or beside the defect", "lowest_of_the_charges_tried_at_fermi_levels": "below 0.64 eV", "formation_energy_in_r2scan_ev": 3.22, "bonds_of_the_added_Al": "O at 1.74, O at 1.80, O at 1.81, O at 1.93, O at 1.94 Å", "atoms_with_most_spin": [{"atom": "O41", "spin": 0.73, "from_the_added_atom_angstrom": 1.8, "bonds": "Al at 1.81, Sr at 2.46, Sr at 2.84, Sr at 2.88, Sr at 2.94 Å"}, {"atom": "O22", "spin": 0.24, "from_the_added_atom_angstrom": 1.9, "bonds": "Ti at 1.87, Al at 1.93, Sr at 2.77, Sr at 2.86 Å"}], "other_minima": [{"uncorrected_energy_over_this_in_hse06_ev": -0.39, "unpaired_electrons": 1, "carriers": "some trapped elsewhere in the film"}, {"uncorrected_energy_over_this_in_hse06_ev": 0.19, "unpaired_electrons": 1}], "unpaired_electrons_tried_in_either_method": [1], "starts": {"HSE06": 4, "r²SCAN": 10}, "largest_force_ev_per_angstrom": 0.038, "relaxed_positions_of_atoms_that_moved_over_0.15_angstrom": {"O4": [0.64, 6.76, 7.34], "O22": [0.38, 9.31, 8.23], "O41": [10.09, 7.89, 8.58], "Sr73": [2.92, 5.48, 8.81], "Sr80": [10.36, 8.17, 5.66], "Al105": [0.35, 7.49, 8.89]}}, {"charge": "−1", "unpaired_electrons": 0, "lowest_of_the_charges_tried_at_fermi_levels": "above 0.64 eV", "formation_energy_in_r2scan_ev": 3.3, "correction_included_in_hse06_ev": 0.19, "bonds_of_the_added_Al": "O at 1.73, O at 1.75, O at 1.80, O at 1.81 Å", "unpaired_electrons_tried_in_either_method": [0], "starts": {"HSE06": 1, "r²SCAN": 8}, "largest_force_ev_per_angstrom": 0.033, "relaxed_positions_of_atoms_that_moved_over_0.15_angstrom": {"O4": [0.35, 7.15, 7.13], "O17": [10.22, 4.47, 7.95], "O22": [0.98, 9.54, 8.29], "O26": [10.21, 2.75, 10.01], "O28": [2.22, 0.32, 9.31], "O33": [1.36, 3.8, 8.91], "O38": [3.39, 8.27, 0.63], "O39": [1.64, 7.39, 9.73], "O41": [10.13, 7.85, 8.88], "O54": [11.43, 5.47, 10.51], "Sr68": [8.42, 6.04, 7.76], "Sr69": [3.4, 9.18, 10.1], "Sr70": [4.58, 6.51, 1.98], "Sr74": [2.85, 9.7, 2.46], "Sr82": [-0.13, 4.91, 6.26], "Ti86": [-0.18, 4.21, 9.79], "Ti89": [2.05, 7.16, 0.07], "Al105": [0.27, 7.93, 8.69]}}]}